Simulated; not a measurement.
{"formula": "CaMn2Si4O12", "space_group": "P1", "property": "relaxed structure and formation energy", "method": {"name": "r²SCAN+U (U = 1.7 eV on Mn)", "program": "dft", "known_error": "On oxides and halides with a U in our tests, it missed measured formation enthalpies by 0.03 eV per atom and volumes by 1% on average. Its competing phases and elements may have used any of our builds. Put on one zero, their energies agreed within 0.13 meV per atom in nine of ten, but about one magnetic run in fifty ended in another state."}, "notes": ["A learned potential took the relaxation's first steps, and DFT finished it. No distortion of lower symmetry was looked for, except any that an order of spins or orbitals brings, so the crystal may be unstable against one.", "The hull is built from a list of measured and predicted phases of these elements, in the same method. Most of those were relaxed by a learned potential and then loosely by DFT, which in a few left the potential's cell as it was.", "The energies of the metals with a U, and of O₂, F₂ and Cl₂, each have a shift that is fitted to measured formation enthalpies.", "A label such as Ca1 counts that element's sites, in the structure's order.", "The formation energy is relative to fcc Ca, Mn's fitted energy, diamond Si and O₂'s fitted energy.", "Its gap is called direct or indirect in the zone of the magnetic cell, which is twice as large as the crystal's primitive cell and folds its bands.", "In our tests on oxides, the gap in r²SCAN with a U missed measured ones by 0.5 eV on average, and was about as often too wide as too narrow.", "r²SCAN+U can choose the wrong magnetic order, or give one to a crystal that really has none.", "With a U, an order of the d orbitals can distort a crystal far more than it really does."], "caution": "Some of these results are doubtful; see the notes after them.", "structure": {"cell": {"a": 6.763, "b": 7.333, "c": 9.179, "alpha": 102.04, "beta": 101.83, "gamma": 95.33}, "sites": [["Ca", "1a", 0, 0, 0], ["Ca", "1a", 0.002, 0.4996, 0.4997], ["Mn", "1a", 0.5767, 0.2062, 0.7963], ["Mn", "1a", 0.5775, 0.7065, 0.2982], ["Mn", "1a", 0.7794, 0.3522, 0.1401], ["Mn", "1a", 0.7804, 0.8522, 0.6395], ["Si", "1a", 0.0735, 0.737, 0.2396], ["Si", "1a", 0.0749, 0.2375, 0.7405], ["Si", "1a", 0.3101, 0.3167, 0.2074], ["Si", "1a", 0.3111, 0.8163, 0.7081], ["Si", "1a", 0.4882, 0.9674, 0.0495], ["Si", "1a", 0.4885, 0.4673, 0.5479], ["Si", "1a", 0.8925, 0.5745, 0.8908], ["Si", "1a", 0.8939, 0.075, 0.3923], ["O", "1a", 0.0184, 0.9544, 0.2806], ["O", "1a", 0.0201, 0.4551, 0.7808], ["O", "1a", 0.0443, 0.6987, 0.0522], ["O", "1a", 0.0473, 0.1983, 0.5532], ["O", "1a", 0.0793, 0.3118, 0.1182], ["O", "1a", 0.0804, 0.811, 0.619], ["O", "1a", 0.292, 0.7185, 0.3291], ["O", "1a", 0.2939, 0.2191, 0.8299], ["O", "1a", 0.3213, 0.3564, 0.3919], ["O", "1a", 0.3232, 0.8557, 0.8926], ["O", "1a", 0.3528, 0.0969, 0.1467], ["O", "1a", 0.355, 0.597, 0.6468], ["O", "1a", 0.4943, 0.9548, 0.6796], ["O", "1a", 0.4947, 0.4539, 0.1796], ["O", "1a", 0.5986, 0.8266, 0.137], ["O", "1a", 0.6016, 0.3273, 0.6342], ["O", "1a", 0.6584, 0.6105, 0.501], ["O", "1a", 0.6598, 0.1097, 0.0039], ["O", "1a", 0.7305, 0.4328, 0.9403], ["O", "1a", 0.7325, 0.9331, 0.4427], ["O", "1a", 0.8039, 0.2385, 0.3166], ["O", "1a", 0.8036, 0.7386, 0.8144], ["O", "1a", 0.8913, 0.5957, 0.2711], ["O", "1a", 0.8919, 0.097, 0.7719]], "relaxed_in": "r²SCAN+U (U = 1.7 eV on Mn)", "before_relaxation": {"source": "a calculated one from the Alexandria database", "space_group": "C2", "cell": {"a": 9.917, "b": 9.012, "c": 5.303, "beta": 108.76}, "sites": [["Ca", "2a", 0, 0, 0], ["Mn", "2a", 0, 0.4177, 0], ["Mn", "2b", 0, 0.2159, 0.5], ["Si", "4c", 0.2099, 0.7136, 0.0208], ["Si", "4c", 0.2113, 0.8973, 0.53], ["O", "4c", 0.1117, 0.2198, 0.8775], ["O", "4c", 0.1134, 0.3856, 0.3706], ["O", "4c", 0.1356, 0.0565, 0.4374], ["O", "4c", 0.1499, 0.8228, 0.7561], ["O", "4c", 0.153, 0.5481, 0.9599], ["O", "4c", 0.1547, 0.8007, 0.2455]]}}, "values": {"formation_energy_eV_per_atom": -2.851, "energy_above_hull_meV_per_atom": 51, "band_gap_eV": 1.0, "gap_is_direct": false, "least_direct_gap_eV": 1.07, "density_g_per_cm3": 3.5, "volume_Å3_per_atom": 11.35, "magnetic_order": "antiferromagnetic", "kind_of_order_is_decided_in_this_method": true, "net_moment_μB_per_formula_unit": 0.0, "dimensions_of_bonding": 3, "is_polar": true, "nearest_neighbours_Å": {"Si–O": 1.57, "Mn–O": 1.9, "Ca–O": 2.28}, "neighbours": {"Ca1 and Ca2": "8 O at 2.28 to 2.78 Å [1 more O at 3.26 to 3.27 Å]", "Mn1 and Mn3": "6 O at 1.90 to 2.38 Å [MnO₆ octahedron, uneven bonds, angles 77 to 108°]", "Mn2": "6 O (5 at 1.90 to 2.11 and 1 at 2.38 Å) [MnO₆ octahedron, uneven bonds, angles 76 to 106°]", "Mn4": "6 O at 1.93 to 2.21 Å [MnO₆ octahedron, uneven bonds, angles 80 to 98°]", "Si1, Si2, Si3, Si4, Si5, Si6, Si7 and Si8": "4 O at 1.57 to 1.67 Å [SiO₄ tetrahedron, angles 101 to 121°]", "O1, O2, O3, O4, O11 and O12": "2 Si at 1.63 to 1.66 Å (137 to 144° apart) and 1 Ca at 2.39 to 2.65 Å", "O5, O6, O21 and O22": "1 Si at 1.60 to 1.62 Å, 1 Mn at 1.94 to 2.12 Å and 1 Ca at 2.28 to 2.36 Å", "O7, O8, O15 and O16": "1 Si at 1.57 to 1.58 Å and 1 Mn at 1.90 to 2.01 Å (Si–O–Mn 139 to 140°)", "O9 and O10": "2 Si at 1.63 to 1.64 Å (136° apart) and 1 Ca at 2.76 to 2.78 Å", "O13 and O14": "1 Si at 1.63 Å and 2 Mn (1 at 1.90 to 1.91 and 1 at 2.20 to 2.21 Å)", "O17 and O18": "1 Si at 1.66 to 1.67 Å, 2 Mn at 1.94 to 2.16 Å and 1 Ca at 2.51 to 2.53 Å", "O19 and O20": "1 Si at 1.64 Å and 2 Mn at 1.95 to 2.02 Å", "O23 and O24": "1 Si at 1.65 Å, 2 Mn (1 at 1.92 to 1.93 and 1 at 2.38 Å) and 1 Ca at 2.35 Å"}, "shortest_distances_of_other_pairs_Å": {"Ca–Si": 3.0, "Si–Si": 3.03, "Mn–Mn": 3.07, "Mn–Si": 3.09, "Ca–Mn": 3.24}, "lowest_mixture_of_other_formulas": [{"formula": "SiO2", "space_group": "P3_221", "share_of_atoms": 0.474, "formation_energy_eV_per_atom": -3.12, "structure_is_from": "the Materials Project"}, {"formula": "CaMn6SiO12", "space_group": "I4_1/acd", "share_of_atoms": 0.351, "formation_energy_eV_per_atom": -2.376, "structure_is_from": "the Materials Project"}, {"formula": "CaSiO3", "space_group": "P-1", "share_of_atoms": 0.175, "formation_energy_eV_per_atom": -3.365, "structure_is_from": "the Materials Project"}], "energy_above_that_mixture_meV_per_atom": 51}, "notes_on_the_results": {"notes": ["The crystal's relaxation began in space group C2 with 19 atoms in the primitive cell, and didn't keep that symmetry.", "Through its 8 O, each Ca shares edges with 3 Mn and 4 Si, and corners with 4 Si. Through their 6 O, Mn1 and Mn2 each share edges with 1 Ca and 2 Mn, and corners with 6 Si. Through their 6 O, Mn3 and Mn4 each share edges with 2 Ca and 2 Mn, and corners with 6 Si. Through its 4 O, each Si shares an edge with 1 Ca, and corners with 1 Ca, 3 Mn and 2 Si (Si–O–Si 136 to 144°).", "Another structure of this formula, one from the Materials Project in space group C2, lies 1 meV per atom above the crystal, which counts as a tie, and has nearly the same volume.", "Occupations of the d shells' natural orbitals, out of 1 for each spin, with U = 1.7 eV on Mn: Mn2, majority 1.00 × 2, 0.99 × 2, 0.41 and minority 0.22, 0.15, 0.09, 0.07, 0.06; Mn1, majority 1.00 × 2, 0.99 × 2, 0.41 and minority 0.22, 0.14, 0.08, 0.07, 0.05; Mn3, majority 1.00 × 3, 0.98, 0.42 and minority 0.23, 0.15, 0.08, 0.06 × 2; Mn4, majority 1.00 × 3, 0.98, 0.42 and minority 0.23, 0.15, 0.08, 0.06 × 2.", "The electrons with a U may settle in several states, and this is the lowest that a search found in this cell. The orbitals with a U have less symmetry than the starting structure, and the atoms were free to follow."]}, "run_times": {"relaxation_and_ground_state": ["The learned potential PET-OMat, first guess at the structure, which DFT may not use (19 atoms): 12 s on 4 vCPUs (Intel Xeon).", "r²SCAN+U single point, 2 runs (19 atoms, 45 k-points, spin-polarised): 26 to 42 s each on 4 vCPUs (AMD EPYC).", "r²SCAN+U single point, 25 runs (spin-polarised): from 11 s (19 atoms, 96 k-points, light settings) to 3.0 min (76 atoms, 64 k-points) on 16 vCPUs (AMD EPYC), summing to 16 min.", "r²SCAN+U search for the lowest filling of the orbitals, 2 runs (19 atoms, 12 k-points, spin-polarised, light settings): 25 to 46 s each on 4 vCPUs (AMD EPYC).", "r²SCAN+U search for the lowest filling of the orbitals (76 atoms, 4 k-points, spin-polarised, light settings): 36 s on 16 vCPUs (AMD EPYC).", "r²SCAN+U relaxation, 4 runs (spin-polarised): from 29 s (19 atoms, 90 k-points, 6 steps) to 7.6 min (76 atoms, 64 k-points, 10 steps) on 16 vCPUs (AMD EPYC), summing to 10 min.", "r²SCAN+U single point with band energies, 2 runs (76 atoms, 64 k-points, spin-polarised): 6.7 min (bands at 82 k-points) and 6.7 min (bands at 45 k-points) on 16 vCPUs (AMD EPYC).", "Together these used 11 vCPU-hours."]}}